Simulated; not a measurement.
{"formula": "Ca12Ag6Sn", "space_group": "Im-3", "property": "Mössbauer parameters", "of": {"nucleus": "119Sn"}, "method": {"name": "r²SCAN", "program": "dft", "known_error": "In our tests its isomer shifts missed 27 measured ones by 0.12 mm/s on average, and its splittings were typically a quarter off, and too large for tin(II)."}, "notes": ["The parameters are for atoms at rest. Velocities are for the γ ray of 23.87 keV.", "The isomer shift is against CaSnO₃ or SnO₂, from the density at the nucleus by a straight line that is fitted to the measured shifts of 27 sites. How well it ranks similar crystals hasn't been tested.", "The values leave out spin–orbit coupling."], "structure": {"cell": {"a": 10.485}, "sites": [["Ca", "24g", 0, 0.1823, 0.2912], ["Ag", "12e", 0.1296, 0, 0.5], ["Sn", "2a", 0, 0, 0]], "relaxed_in": "r²SCAN", "starting_structure": "a calculated one from the Alexandria database"}, "values": {"sites": {"Sn": {"isomer_shift_mm_per_s": 1.81, "quadrupole_splitting_mm_per_s": 0}}}, "ground_state": {"method": "r²SCAN", "program": "dft", "energy_above_hull_meV_per_atom": 55, "magnetic_order": "none"}, "notes_on_the_results": {"notes": ["By Löwdin's projections, Sn's valence shell holds 1.51 s and 3.70 p electrons. These counts move charge from anions to cations, so they compare only between sites with like neighbours, and to about 0.03 electron. In a few test crystals an s electron was worth about +3.6 mm/s of shift, and a p electron −0.4."]}, "run_times": {"this_property": ["r²SCAN single point with electric field gradients, 2 runs (19 atoms): 17 s (7×7×7 k-mesh) and 18 s (6×6×6 k-mesh) on 16 vCPUs (Intel Xeon).", "r²SCAN single point (19 atoms, 6×6×6 k-mesh): 30 s on 16 vCPUs (Intel Xeon).", "Together these used 17 vCPU-minutes."]}}